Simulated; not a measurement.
{"formula": "Ba2GaUO6", "space_group": "Fm-3m", "property": "orbital make-up of the electronic states", "method": {"name": "r²SCAN+U (U = 1 eV on uranium), with Löwdin's projections of the states", "program": "dft", "known_error": "We haven't tested it with a U on an f shell, and without a U another choice of orbitals often changes a share by 10 to 60% of itself, and typically moves a centre by 0.1 eV, or by 0.3 for an early metal's d and 0.7 for a metal's p."}, "notes": ["The DFT code projects the states on free atoms' orbitals, made orthogonal by Löwdin's method, and our own script averages over energy, so counts and shares are approximate.", "A shell's centre is the mean energy of the middle 80% of its filled states, over all its element's atoms, and its marks are the means around their 10% and 90% points. Its count includes its share of the bonds, so a formally empty shell has one too.", "What a shell has below the lowest energy that is counted, as in the 2s bands of N, O and F, is left out, so its count can be short.", "Energies are from the valence-band top, and states are counted down to −12 eV, or −17 for Ba 5p and Ga 4s. A shell may have gaps between its marks, so its centre is a mean and needn't be a level. Weight in a distant band can pull a mark far out, and the centre too.", "The U lowers the filled states of the shell that it acts on and raises the empty ones, so these figures depend on its size.", "In reality the 5f states of U are much changed by spin–orbit coupling and by correlation, which are left out, so their figures are only a rough guide.", "The shares of the highest filled and the lowest empty state are means over any states that are degenerate with them. Those within 0.3 eV can differ, since a flatter band nearby can outweigh that state.", "The rest of the states lies in shells that aren't named, such as most elements' outer s, or in no orbital, as between the atoms. Most metals' empty p shells aren't projected on, so their neighbours' counts and shares take in part of that weight.", "The empty d shell of Ba is projected on for the shares, and not for the counts.", "The d shells of Ba and U are wide enough to take in part of the neighbours' states, so their weight in the filled states can be too high.", "These states are calculated without spin–orbit coupling, which would split Ba 5p.", "The remaining notes are on the crystal's structure and ground state.", "The ground state's moments on uranium are the spins alone, without the orbital moments that spin–orbit coupling brings. The real moments on uranium, and their order, may be quite different, or they may vanish.", "In our tests on UO₂, CeO₂ and CeF₃, the gap in r²SCAN+U was about 1 to 3 eV too narrow (against the measured gaps in Chen and Kaltsoyannis, J. Phys. Chem. C 126, 11426, 2022; Lukens et al., Chemical Science, 2023; and Itoh et al., Journal of Luminescence, 2009).", "With spin–orbit coupling a gap in r²SCAN+U is usually too narrow, so it needn't be nearer the real one than the gap without.", "r²SCAN+U can choose the wrong magnetic order, or give one to a crystal that really has none."], "caution": "The crystal's structure or ground state is in some doubt; see the notes after the results.", "structure": {"cell": {"a": 8.33}, "sites": [["Ba", "8c", 0.25, 0.25, 0.25], ["Ga", "4a", 0, 0, 0], ["U", "4b", 0.5, 0.5, 0.5], ["O", "24e", 0.2421, 0, 0]], "relaxed_in": "r²SCAN+U (U = 1 eV on uranium)", "starting_structure": "a calculated one from the Alexandria database"}, "values": {"filled_shells": {"Ba 5p": {"electrons_per_atom": 5.9, "centre_eV": -11.64, "lower_mark_eV": -11.9, "upper_mark_eV": -10.6}, "Ga 4s": {"electrons_per_atom": 0.6, "centre_eV": -6.58, "lower_mark_eV": -12.6, "upper_mark_eV": -4.9}, "Ga 4p": {"electrons_per_atom": 0.8, "centre_eV": -4.25, "lower_mark_eV": -5.9, "upper_mark_eV": -2.8}, "U 6d": {"electrons_per_atom": 1.8, "centre_eV": -3.77, "lower_mark_eV": -7.7, "upper_mark_eV": -2.8}, "U 5f": {"electrons_per_atom": 2.6, "centre_eV": -1.58, "lower_mark_eV": -3.5, "upper_mark_eV": 0.0}, "O 2p": {"electrons_per_atom": 4.9, "centre_eV": -2.74, "lower_mark_eV": -4.8, "upper_mark_eV": -1.3}}, "shares_within_0.3_eV_of_the_valence_band_top_percent": {"U 5f": 98, "Ba 5d": 1, "the rest": 1}, "shares_within_0.3_eV_of_the_conduction_band_bottom_percent": {"U 5f": 78, "O 2p": 8, "Ga 4s": 5, "Ba 5d": 1, "Ga 4p": 1, "the rest": 6}, "shares_of_the_highest_filled_state_percent": {"U 5f": 98, "O 2p": 1, "Ba 5d": 1, "the rest": 1}, "shares_of_the_lowest_empty_state_percent": {"U 5f": 81, "Ga 4s": 6, "O 2p": 6, "Ga 4p": 1, "the rest": 6}}, "ground_state": {"method": "r²SCAN+U", "program": "dft", "energy_above_hull_meV_per_atom": 0, "magnetic_order": "antiferromagnetic"}, "notes_on_the_results": {"notes": ["The highest energy at which Ba 5p holds most of the states is −11.39 eV, and the next band begins 4.35 eV above that.", "The remaining notes are on the crystal's structure and ground state.", "The electrons with a U may settle in several states, and this is the lowest that a search found in this cell."]}, "run_times": {"this_property": ["r²SCAN+U single point with density of states, 2 runs (20 atoms, 5×5×5 k-mesh, 11×11×11 k-mesh for the density of states, spin-polarised): 1.9 to 2.5 min each on 16 vCPUs (Intel Xeon).", "Of these, the runs added for the analysis of the shells (methods run: r²SCAN+U) used 31 vCPU-minutes.", "Of these, the runs added for the analysis of the band edges (methods run: r²SCAN+U) used 40 vCPU-minutes.", "A calculation may also rest on runs that weren't added for it."]}}